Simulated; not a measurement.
{"formula": "MnHfSnO6", "space_group": "P4_2nm", "property": "piezoelectric response", "method": {"name": "r²SCAN+U (U = 1.7 eV on Mn), from the Berry phases and stresses of strained cells, the Born charges and the vibrations at Γ, at 0 K, with those charges from Berry phases, and with the electronic permittivity in HSE06, in its magnetic order", "program": "dft", "known_error": "In our tests of r²SCAN on three crystals like wurtzite, d₃₃ was 2 to 20% from the measured one, and a soft crystal's coefficients, or those whose electrons' and atoms' parts largely cancel, can be much further off; none of those tests was on a magnet."}, "notes": ["Perturbation theory here doesn't take r²SCAN with spin, so the electronic permittivity, on which k² and g rest in part, is HSE06's. In our tests HSE06's electronic permittivity was 5% below the measured one in MnO, and 7 to 25% below PBEsol+U's in four oxides.", "The coefficients are the independent ones of one domain, in Voigt's notation, with x along a and y in the plane of a and b. e is for a held strain, and d for a free crystal. Both change sign in the inverted crystal.", "The values leave out spin–orbit coupling.", "The remaining notes are on the crystal's structure and ground state.", "In our tests on oxides, the gap in r²SCAN with a U missed measured ones by 0.5 eV on average, and was about as often too wide as too narrow.", "r²SCAN+U can choose the wrong magnetic order, or give one to a crystal that really has none."], "caution": "Some of these results are doubtful; see the notes after them.", "values": {"largest_longitudinal_e_C_per_m2": 0.13, "largest_longitudinal_d_pC_per_N": 0.6, "largest_shear_d_pC_per_N": 0.9, "size_of_hydrostatic_d_pC_per_N": 0.3, "largest_longitudinal_g_mV_m_per_N": 3.8, "largest_thickness_coupling_k2_percent": 0.0, "largest_shear_thickness_coupling_k2_percent": 0.1, "largest_clamped_film_e31f_C_per_m2": 0.16, "largest_harvesting_figure_GPa": 0.17, "e_C_per_m2": {"e15": 0.05, "e31": 0.11, "e33": -0.13}, "d_pC_per_N": {"d15": 0.4, "d31": 0.4, "d33": -0.6}, "elastic_constants_GPa": {"C11": 284, "C12": 193, "C13": 152, "C33": 449, "C44": 111, "C66": 215}}, "structure": {"cell": {"a": 4.677, "c": 9.297}, "sites": [["Mn", "2a", 0, 0, 0], ["Hf", "2a", 0, 0, 0.3328], ["Sn", "2a", 0, 0, 0.6656], ["O", "4c", 0.1894, 0.1894, 0.1562], ["O", "4c", 0.1868, 0.1868, 0.8428], ["O", "4c", 0.2096, 0.2096, 0.4996]], "relaxed_in": "r²SCAN+U (U = 1.7 eV on Mn)", "starting_structure": "a calculated one from the Alexandria database"}, "ground_state": {"method": "r²SCAN+U", "program": "dft", "energy_above_hull_meV_per_atom": 72, "magnetic_order": "antiferromagnetic"}, "notes_on_the_results": {"notes": ["The longitudinal e is largest in size along c, at −0.13 C/m². Of that, +0.01 comes from the electrons with the atoms held, and −0.14 from the atoms' shifts, which follow the vibration at 443 cm⁻¹ (50% Mn and 49% O, by kinetic energy).", "A plate's most nearly longitudinal thickness vibration has a coupling k² of under 0.1%, however the plate is cut. A shear thickness vibration's k² is up to 0.1%, with the normal along (x, y, z) = (0.57, 0.00, 0.82). Its motion is along (x, y, z) = (0.89, 0.00, −0.46), with an e of 0.10 C/m² in size and a stiffness at zero field of 103 GPa. The static permittivity along that normal is 17.4.", "In a film that its substrate holds in the plane, the transverse coefficient e₃₁,f, which is the charge on its faces for a stretch in the plane, is up to 0.16 C/m² in size, with the film's normal along (x, y, z) = (0.15, 0.15, 0.98). With that normal, e₃₁,f is +0.16 C/m² for a stretch along (x, y, z) = (0.71, −0.71, 0.00), against +0.13 for one across that. Of the +0.16, 0.00 comes from the electrons with the atoms held, and +0.16 from the atoms' shifts, which follow the vibration at 443 cm⁻¹ (50% Mn and 49% O, by kinetic energy). The harvesting figure e₃₁,f²/ε is up to 0.17 GPa, with the normal along (x, y, z) = (0.13, 0.13, 0.98), where the film's relative permittivity is 17.0.", "In size, the largest longitudinal d is 0.6 pC/N, along c. The largest voltage coefficient g of a plate with electrodes on its faces, which is d over the free crystal's permittivity, both along its normal, is 3.8 mV m/N, along c. The largest shear coefficient of any cut is 0.9 pC/N in size, with the field along any direction 32° from c, and the shear in a plane that contains the field. The hydrostatic coefficient, which is the polarisation that an equal pressure on all sides gives, is 0.3 pC/N in size. For a field along the polar axis, in whichever sense gives the larger result, the least of the three principal strain coefficients is −0.4 pC/N. That is no further from zero than its error of 0.8 pC/N, so its sign isn't settled.", "For comparison, the crystal was relaxed again and calculated wholly in PBEsol, with a U of 3.9 eV on Mn. Its volume there is 0.1% larger. Its gap on the k-mesh is then 1.09 eV. That gives a largest longitudinal e of 0.14 C/m² and d of 0.7 pC/N. That relaxation, and any run in PBEsol with phonons or Berry phases, count in this record's times, but not in its values."]}, "run_times": {"this_property": ["r²SCAN+U finite-difference Γ-point phonons with their ground state (36 atoms, 32 k-points, spin-polarised): 12 min on 16 vCPUs (Intel Xeon).", "r²SCAN+U single point with Berry-phase polarisation, 27 runs (36 atoms, 5×5×5 k-mesh, spin-polarised): 26 s to 5.6 min each on 16 vCPUs, summing to 55 min.", "HSE06 single point (36 atoms, 16 k-points, spin-polarised): 1.8 min on 16 vCPUs (Intel Xeon).", "HSE06 DFPT permittivity and Born charges with their ground state (36 atoms, 16 k-points, further k-points of its own for the field's response, spin-polarised): 26 min on 32 vCPUs (Intel Xeon).", "PBEsol+U single point (36 atoms, 32 k-points, spin-polarised): 32 s on 4 vCPUs (AMD EPYC).", "PBEsol+U single point (36 atoms, 100 k-points, spin-polarised): 21 s on 16 vCPUs (AMD EPYC).", "PBEsol+U relaxation (36 atoms, 32 k-points, spin-polarised, 5 steps): 16 s on 16 vCPUs (AMD EPYC).", "PBEsol+U single point with band energies, 2 runs (36 atoms, 100 k-points, spin-polarised): 16 s (bands at 3 k-points) and 42 s (bands at 39 k-points) on 16 vCPUs (AMD EPYC).", "PBEsol+U DFPT Γ-point phonons, permittivity and Born charges with their ground state (36 atoms, 75 k-points, further k-points of its own for the field's response, spin-polarised): 12 min on 16 vCPUs (Intel Xeon).", "PBEsol+U single point with Berry-phase polarisation, 5 runs (36 atoms, 5×5×5 k-mesh, spin-polarised): 21 to 55 s each on 16 vCPUs, summing to 2.9 min.", "Together these used 36 vCPU-hours."]}}